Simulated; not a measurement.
{"formula": "Mg3Zn3In8", "space_group": "Immm", "property": "orbital make-up of the electronic states", "method": {"name": "r²SCAN, with Löwdin's projections of the states", "program": "our DFT code", "known_error": "In our tests on 61 crystals, our DFT code and VASP agreed within 0.05 eV on a centre and 1 point on a share nine times in ten, but another choice of orbitals often changes a share by 10 to 60% of itself, and typically moves a centre by 0.1 eV, or by 0.3 for an early metal's d and 0.7 for a metal's p."}, "notes": ["Our DFT code projects the states on free atoms' orbitals, made orthogonal by Löwdin's method, and our own script averages over energy, so counts and shares are approximate.", "A shell's centre is the mean energy of the middle 80% of its filled states, over all its element's atoms, and its marks are the means around their 10% and 90% points. Its count includes its share of the bonds, so a formally empty shell has one too.", "In our tests against measurement (in arXiv:1505.05245 and arXiv:2007.11150), r²SCAN put the d states of Zn and Cd 1.6 to 3.2 eV too high.", "Energies are from the Fermi level, and states are counted down to −17 eV. A shell may have gaps between its marks, so its centre is a mean and needn't be a level. Weight in a distant band can pull a mark far out, and the centre too.", "Densities of states are of both spins, and are converged to about 5%, except beside narrow peaks and in dips. Those at the Fermi level are averaged over about 0.1 eV, so beside a steep edge they take in its tail.", "The rest of the states lies in shells that aren't named, such as most elements' outer s, or in no orbital, as between the atoms. Most metals' empty p shells aren't projected on, so their neighbours' counts and shares take in part of that weight.", "These states are calculated without spin–orbit coupling, which would split In 5p."], "caution": "The crystal's structure or ground state is in some doubt; see the notes after the results.", "values": {"filled_shells": {"Zn 3d": {"electrons_per_atom": 10.0, "centre_eV": -7.86, "lower_mark_eV": -8.3, "upper_mark_eV": -7.5}, "In 5s": {"electrons_per_atom": 1.3, "centre_eV": -5.33, "lower_mark_eV": -8.7, "upper_mark_eV": -1.3}, "In 5p": {"electrons_per_atom": 2.4, "centre_eV": -3.22, "lower_mark_eV": -7.5, "upper_mark_eV": -0.6}}, "states_at_the_fermi_level_per_eV_per_atom": 0.36, "mean_states_per_eV_per_atom_in_ranges_from_the_fermi_level": {"−1.5 to 0 eV": 0.38, "−0.3 to 0 eV": 0.36, "0 to 0.3 eV": 0.36, "0 to 1.5 eV": 0.37}, "shares_at_the_fermi_level_percent": {"In 5p": 61, "In 5s": 16, "Zn 3d": 1, "the rest": 23}, "states_at_the_fermi_level_per_eV_per_atom_of_its_element": {"Zn 3d": 0.009, "In 5s": 0.1, "In 5p": 0.38}}, "structure": {"cell": {"a": 4.288, "b": 12.154, "c": 12.227}, "sites": [["Mg", "2a", 0, 0, 0], ["Mg", "4i", 0, 0, 0.2858], ["Zn", "2d", 0.5, 0, 0.5], ["Zn", "4h", 0, 0.1192, 0.5], ["In", "8l", 0, 0.3078, 0.1383], ["In", "8l", 0, 0.3702, 0.3735]], "relaxed_in": "r²SCAN", "starting_structure": "a guess, made by putting other elements into a known structure and scaling its cell"}, "ground_state": {"method": "r²SCAN", "program": "our DFT code", "energy_above_hull_meV_per_atom": 78, "magnetic_order": "none"}, "notes_on_the_results": {"notes": ["Within 1.5 eV of the Fermi level the density of states, per eV and atom and averaged over about 0.1 eV, is highest (0.41) at the upper end of that range. Within 1.5 eV of the Fermi level it is lowest (0.34) at +0.25 eV.", "The remaining notes are on the crystal's structure and ground state.", "The crystal's relaxation moved far from the starting structure."]}, "run_times": {"this_property": ["Our DFT code, r²SCAN single point with density of states (14 atoms, 9×9×9 k-mesh, 16×16×16 k-mesh for the density of states): 68 s on 16 vCPUs (AMD EPYC)."]}}